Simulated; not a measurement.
{"formula": "InCrTe2", "space_group": "P-3m1", "property": "magnetic ground state among collinear orders", "method": {"name": "r²SCAN+rVV10", "program": "dft", "known_error": "On metals of V to Ni other than oxides and halides in our tests, it told rightly whether a magnet has a net moment or is an antiferromagnet in 82 of 96, made strong magnets' net moments 14% too large on average, and gave moments to 13 of 22 that have no magnetic order. Its competing phases and elements may have used any of our builds. Put on one zero, their energies agreed within 0.13 meV per atom in nine of ten, but about one magnetic run in fifty ended in another state."}, "notes": ["The moments are spins alone, and a site's is that within a sphere whose radius is about 0.4 of its atom's shortest bond.", "The values with spin–orbit coupling rest on a further run, with no atom moved and the spins started along c. All the others leave it out.", "Plain r²SCAN's moments in the antiferromagnetic metals that we tested were about right where the measured ones are large, but 1 to 2 μB too high where those are about 2 μB or less. Plain r²SCAN also gives moments, small or large, to many metals that have no magnetic order.", "r²SCAN puts the magnetic metals Cr, Fe and Co too low in energy beside many of their compounds, so this crystal's energy above the hull may be too high."], "caution": "Some of these results are doubtful; see the notes after them.", "values": {"magnetic_order": "antiferromagnetic", "kind_of_order_is_decided_in_this_method": true, "net_moment_μB_per_formula_unit": 0.0, "site_moments_μB": {"Cr": [3.38, -3.38], "Te": [0.13, -0.13]}, "with_spin_orbit": {"sizes_of_spin_moments_μB": {"Cr": 3.4}}, "without_it_on_the_same_k_points": {"sizes_of_spin_moments_μB": {"Cr": 3.39}}, "list_of_orders": [{"order": "spins opposed in none of the Cr–Cr pairs at 4.07 Å and half at 7.68 Å", "energy_meV_per_magnetic_atom": -7.8}, {"order": "the ground state's order (spins opposed in none of the Cr–Cr pairs at 4.07 Å and all at 7.68 Å)", "energy_meV_per_magnetic_atom": -7.7}, {"order": "parallel spins", "energy_meV_per_magnetic_atom": 0}, {"order": "spins opposed in 1/3 of the Cr–Cr pairs at 4.07 Å and none at 7.68 Å", "energy_meV_per_magnetic_atom": 37}]}, "structure": {"cell": {"a": 4.086, "c": 7.61}, "sites": [["In", "1a", 0, 0, 0], ["Cr", "1b", 0, 0, 0.5], ["Te", "2d", "1/3", "2/3", 0.3061]], "relaxed_in": "r²SCAN+rVV10", "starting_structure": "a guess, made by putting other elements into another crystal's structure, and relaxing or resizing it with learned potentials"}, "ground_state": {"method": "r²SCAN+rVV10", "program": "dft", "energy_above_hull_meV_per_atom": 63}, "notes_on_the_results": {"notes": ["By their coarse meshes of k-points, the list's energies can be several meV off.", "Spins are parallel out to 7.08 Å, and opposed in all of the Cr–Cr pairs at 7.61 Å and in none at 8.17 Å. The spins form alternating (001) layers, 7.6 Å apart.", "This is the lowest state found from eight collinear starts. The list's distances and energies, per Cr, are from rougher runs with fewer k-points, on the structure relaxed from parallel spins. With the two compared states relaxed and with the full k-points, this state lies 12.3 meV per Cr below parallel spins. The order that is lowest in the list has no final run to set against this one, so the pattern of the opposed spins is in doubt. The list leaves out further states, from +54 up."]}}